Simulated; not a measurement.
{"material": "amorphous Si₉₂B₈ oxynitride with 92% N", "family": "silicate glasses and oxynitrides", "design": {"base": "Si", "second": "B", "second_percent": 8, "third": null, "third_percent": 0, "fourth": null, "fourth_percent": 0, "nitrogen": 92}, "nominal_atomic_percent": {"B": 3.42, "N": 52.73, "O": 4.58, "Si": 39.27}, "method": "One cell of this glass, which learned potentials quenched from the melt and DFT then relaxed. One cell's values scatter about the glass's. Springs kept the hot anions from pairing. So fast a quench leaves more disorder than a real glass has, and the composition may really crystallise or unmix. VASP then calculated the cells in r²SCAN+rVV10 at one k-point, without spin. A learned potential proposes how the ions follow a strain or a field, and directions in which it slides are pinned. That can leave one cell's modulus a fifth too high. The moduli are Voigt's averages, an upper bound. Neighbours are counted within 1.32 times the cation's usual distance to its three nearest anions, and their means are over the cations. The mean bond length averages each kind of bond's median. The formation energy is from the elements' crystals and molecules, with no correction. The electrons' responses are plain r²SCAN's. The spectrum is of independent electrons on a finer mesh, with the empty bands raised by HSE06's shift. Tauc's line is fitted where α is 30,000 to 200,000 per cm, and no gap is given where it ends well below the cells' lowest transitions. The index is at 633 nm, from ε∞ in a finite field, with that spectrum's dispersion.", "check_against_measurements": {"summary": "Against measurements on dense films and bulk glasses of oxides and oxynitrides, this method's mean error, and its root-mean-square error in a change, were: density 1% low and 5% (45 cases); Young's modulus 18% low and 21% (29 cases); index 1% high and 3% (34 cases); dielectric constant κ 3% low and 37% (76 cases); Tauc gap 13% low and 23% (31 cases, and 1 with no value). Over amorphous materials of all sorts, they were 1% high and 2% for 50 bond lengths, and 1% high and 13% for 53 coordination numbers. No formation energy or thermal conductivity was compared.", "properties": {"density": {"bar": "met", "least_change_taken_as_resolved": "12%"}, "Young's modulus": {"bar": "missed, with an error in a change of 21% (23% among films), against a bar of 11% and 64% for predicting no change", "least_change_taken_as_resolved": "26%"}, "refractive index": {"bar": "missed, with an error in a change of 4.1% among films, against a bar of 3.5% and 19% for predicting no change", "least_change_taken_as_resolved": "7%"}, "dielectric constant κ": {"bar": "missed, with an error in a change of 37% (45% among films), against a bar of 15% and 90% for predicting no change", "least_change_taken_as_resolved": "45%"}, "Tauc gap": {"bar": "missed, with an error in a change of 23%, against a bar of 9% and 39% for predicting no change", "least_change_taken_as_resolved": "26%"}, "mean bond length": {"bar": "missed, with an error in a change of 2.7% among films, against a bar of 2% and 22% for predicting no change", "least_change_taken_as_resolved": "4%"}, "mean coordination number": {"bar": "missed, with an error in a change of 13% (15% among films), against a bar of 10% and 69% for predicting no change", "least_change_taken_as_resolved": "17%"}}}, "atoms_in_the_cell": {"B": 4, "N": 52, "O": 4, "Si": 38}, "density_g_per_cm3": 2.974, "youngs_modulus_gpa": 256.144, "mean_coordination": 3.952, "mean_bond_length_angstrom": 1.713, "formation_energy_ev_per_atom": -1.195, "static_dielectric_constant": 7.797, "refractive_index": 2.0, "tauc_gap_ev": 4.503, "bulk_modulus_gpa": 169.429, "shear_modulus_gpa": 102.619, "electronic_dielectric_constant": 3.891, "hse06_gap_between_levels_at_gamma_ev": 3.888, "failures": [], "structure_from_the_learned_potential": {"cubic_cell_side_angstrom": 10.202, "positions_angstrom": {"B": [[5.898, 1.126, 2.739], [3.362, 0.472, 2.889], [5.318, 4.186, 4.072], [0.367, 4.098, 8.951]], "N": [[3.638, 1.409, 9.927], [7.083, 1.482, 3.58], [6.363, 6.258, 9.449], [5.969, 0.973, 1.267], [9.457, 4.63, 5.065], [6.585, 3.991, 4.747], [9.198, 8.69, 5.449], [9.158, 7.168, 0.17], [7.62, 5.048, 1.231], [1.834, 3.653, 8.89], [7.599, 6.268, 3.903], [7.79, 2.526, 6.609], [7.318, 5.385, 6.843], [5.439, 4.76, 2.808], [1.067, 8.538, 3.417], [9.203, 3.209, 2.541], [2.925, 6.2, 9.025], [7.569, 3.645, 9.063], [10.139, 8.673, 8.218], [1.291, 3.318, 3.642], [1.948, 4.994, 6.494], [1.176, 10.036, 6.13], [6.339, 1.265, 9.033], [4.98, 7.506, 7.389], [3.148, 1.679, 6.437], [2.037, 5.807, 3.91], [9.857, 0.838, 3.674], [5.471, 1.79, 5.977], [9.839, 4.228, 7.735], [8.565, 8.8, 2.757], [3.069, 9.865, 1.722], [10.036, 5.736, 2.452], [2.403, 0.644, 4.04], [7.975, 9.314, 10.077], [1.891, 7.222, 1.422], [1.191, 1.028, 8.605], [2.85, 4.458, 1.658], [0.65, 2.373, 5.941], [8.619, 1.485, 0.989], [4.622, 0.958, 3.402], [4.429, 6.236, 0.958], [7.7, 7.834, 7.623], [9.986, 4.286, 0.074], [4.0, 3.761, 4.535], [5.294, 3.675, 0.254], [4.862, 8.588, 9.942], [1.662, 7.707, 5.897], [6.411, 7.413, 2.048], [0.426, 9.447, 0.697], [2.643, 9.023, 9.152], [3.874, 9.305, 5.369], [6.457, 8.356, 5.025]], "O": [[7.259, 0.025, 6.797], [4.203, 4.093, 7.442], [4.046, 6.646, 5.188], [1.097, 2.137, 0.807]], "Si": [[1.527, 1.29, 6.922], [1.011, 9.591, 9.203], [7.77, 5.188, 5.192], [1.665, 8.898, 1.727], [10.046, 4.314, 3.467], [8.661, 8.138, 8.967], [3.81, 7.762, 8.719], [6.795, 5.74, 2.507], [7.215, 7.894, 3.473], [5.65, 7.306, 0.516], [2.81, 6.052, 0.625], [9.792, 2.803, 0.949], [4.519, 4.616, 1.416], [5.229, 1.991, 10.195], [7.342, 0.68, 0.166], [4.861, 7.968, 5.716], [6.725, 4.616, 10.008], [2.781, 4.782, 8.014], [2.444, 6.283, 5.477], [6.893, 2.392, 5.106], [1.125, 6.747, 2.868], [9.71, 9.344, 3.911], [2.187, 9.211, 5.009], [7.655, 8.79, 6.21], [6.501, 6.627, 7.797], [8.099, 3.97, 7.593], [9.055, 8.695, 1.063], [8.593, 1.649, 2.749], [9.21, 5.608, 0.885], [4.107, 3.052, 6.183], [2.042, 2.114, 9.669], [1.003, 1.762, 4.32], [6.703, 1.418, 7.377], [3.728, 9.856, 0.082], [2.654, 4.27, 3.404], [0.438, 4.06, 6.24], [4.067, 0.811, 5.136], [0.353, 8.613, 6.567]]}}, "structure_relaxed_by_dft": {"cubic_cell_side_angstrom": 10.204, "positions_angstrom": {"B": [[5.897, 1.129, 2.738], [3.364, 0.477, 2.888], [5.316, 4.185, 4.072], [0.373, 4.103, 8.958]], "N": [[3.633, 1.411, 9.941], [7.087, 1.474, 3.582], [6.364, 6.245, 9.446], [5.968, 0.969, 1.261], [9.461, 4.634, 5.069], [6.577, 3.983, 4.754], [9.202, 8.693, 5.448], [9.145, 7.172, 0.169], [7.623, 5.044, 1.231], [1.841, 3.654, 8.889], [7.598, 6.265, 3.91], [7.801, 2.523, 6.613], [7.326, 5.376, 6.847], [5.434, 4.767, 2.814], [1.062, 8.541, 3.411], [9.197, 3.212, 2.544], [2.928, 6.208, 9.018], [7.574, 3.624, 9.072], [10.14, 8.67, 8.218], [1.285, 3.318, 3.638], [1.952, 4.999, 6.492], [1.174, 10.044, 6.137], [6.334, 1.271, 9.03], [4.988, 7.513, 7.392], [3.161, 1.677, 6.461], [2.028, 5.81, 3.912], [9.855, 0.84, 3.68], [5.474, 1.787, 5.977], [9.849, 4.237, 7.741], [8.563, 8.802, 2.755], [3.076, 9.859, 1.73], [10.034, 5.738, 2.448], [2.403, 0.643, 4.045], [7.979, 9.322, 10.067], [1.882, 7.221, 1.42], [1.188, 1.03, 8.613], [2.844, 4.474, 1.658], [0.667, 2.379, 5.944], [8.613, 1.485, 0.992], [4.621, 0.974, 3.397], [4.431, 6.239, 0.955], [7.705, 7.82, 7.617], [9.99, 4.286, 0.076], [3.995, 3.761, 4.535], [5.295, 3.676, 0.264], [4.872, 8.589, 9.935], [1.665, 7.715, 5.896], [6.417, 7.407, 2.045], [0.428, 9.448, 0.694], [2.642, 9.025, 9.171], [3.881, 9.31, 5.375], [6.459, 8.352, 5.026]], "O": [[7.263, 0.019, 6.808], [4.211, 4.099, 7.444], [4.044, 6.658, 5.183], [1.09, 2.136, 0.807]], "Si": [[1.532, 1.293, 6.931], [1.008, 9.592, 9.205], [7.768, 5.178, 5.194], [1.667, 8.9, 1.722], [10.045, 4.319, 3.467], [8.656, 8.136, 8.962], [3.81, 7.772, 8.715], [6.797, 5.732, 2.507], [7.215, 7.887, 3.473], [5.656, 7.303, 0.509], [2.811, 6.057, 0.618], [9.785, 2.803, 0.954], [4.516, 4.62, 1.425], [5.226, 1.993, 10.2], [7.341, 0.679, 0.158], [4.864, 7.974, 5.721], [6.733, 4.607, 10.011], [2.785, 4.786, 8.012], [2.444, 6.29, 5.472], [6.904, 2.388, 5.107], [1.121, 6.748, 2.87], [9.71, 9.346, 3.909], [2.19, 9.223, 5.016], [7.659, 8.789, 6.211], [6.503, 6.616, 7.797], [8.112, 3.965, 7.605], [9.059, 8.707, 1.06], [8.595, 1.648, 2.752], [9.212, 5.612, 0.885], [4.108, 3.053, 6.181], [2.042, 2.118, 9.674], [1.001, 1.761, 4.318], [6.706, 1.417, 7.373], [3.742, 9.859, 0.09], [2.646, 4.273, 3.405], [0.443, 4.064, 6.241], [4.067, 0.817, 5.138], [0.354, 8.619, 6.567]]}}, "run_times": ["melt and quench on the learned potential PET-MAD-S 1.6, 6 runs (98 to 101 atoms): 3,693 to 3,912 s each on 4 vCPUs (AMD EPYC).", "r²SCAN+rVV10 relaxation in VASP, 6 runs (98 to 101 atoms): 183 to 563 s each on 16 vCPUs (AMD EPYC, Intel Xeon).", "r²SCAN response to a field in VASP, 4 runs (98 to 101 atoms): 430 to 2,833 s each on 16 vCPUs (AMD EPYC, Intel Xeon).", "r²SCAN+rVV10 force constants in VASP, 4 runs (98 to 101 atoms): 378 to 802 s each on 16 vCPUs (AMD EPYC, Intel Xeon).", "r²SCAN+rVV10 elastic constants in VASP, 6 runs (98 to 101 atoms): 443 to 3,295 s each on 16 vCPUs (AMD EPYC, Intel Xeon).", "HSE06 levels in VASP, 4 runs (98 to 101 atoms): 60 to 105 s each on 16 vCPUs (AMD EPYC, Intel Xeon).", "r²SCAN optical spectrum in VASP, 4 runs (98 to 101 atoms): 206 to 462 s each on 16 vCPUs (AMD EPYC, Intel Xeon)."]}